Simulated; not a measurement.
{"material": "amorphous SiZnO₃ on 4H-SiC", "family": "amorphous insulators on GaN and silicon carbide", "design": {"channel": "4H-SiC", "host": "Si", "guest": "Zn", "share": 0.5, "nitrogen": 0}, "what": "one periodic stack of amorphous SiZnO₃ and 4H-SiC(0001), with two interfaces", "formula": "Zn23C120H24O81Si143", "method": "Quenched from the melt with the learned potential PET-MAD, and partly relaxed in r²SCAN with the channel's inner planes held. The barriers use this stack's line-up, HSE06 edges for the channel, and dielectric-dependent PBE0 edges for the vibrating glass. The channel is two mirrored halves, whose backs are capped with hydrogen and face each other across a gap.", "check_against_measurements": {"summary": "Barriers for holes were compared with 18 photoemission values from three groups, mostly of simple oxides on GaN. A change of insulator within one group's values was 0.63 eV off, against 1.03 eV for predicting no change, but among the metal oxides alone it was hardly better than predicting no change. Barriers for electrons failed the same check (1.6 eV off, no better than no change), and oxynitrides, the interface's own dipole and the other properties are unchecked.", "properties": {"barrier for holes": {"bar": "missed, with an error in a change of 0.63 eV, where 0.5 was allowed and predicting no change gives 1.03", "least_change_taken_as_resolved": "0.65 eV"}}, "failed": {"barrier for electrons": "an error in a change of 1.63 eV, against a bar of 0.50 and 1.60 for predicting no change"}}, "known_limit": "Against 12 measured cases on GaN and SiC, ten of this method's conduction edges were within about 0.8 eV, as often high as low. MgO's was about 3 eV too low, and that of an oxide of Al and Ti 1.5 eV too high. So a change in the barrier for electrons between insulators was no better than predicting none.", "caveats": ["By our own rule, a cell is partly crystallised if its cations' strongest Bragg peak is over half a perfect crystal's. Glassy ones have 0.15 to 0.4 of it, and some lie between.", "The hybrid's gaps of these glasses can miss those of real films by about 2 eV either way. Silica's is 9.9 eV against a measured 8.9 (Afanas'ev and Stesmans, 2000), and MgO's barriers on GaN are 2.3 eV for holes and 0.1 for electrons, against a measured 1.2 and 2.8 (Supardan and colleagues, 2019)."], "against_photoemission": "This very pair wasn't compared. In the check's SiO₂ on 4H-SiC, the insulator's conduction edge over the channel's valence edge is 0.13 eV above one group's measured value, and the barrier for holes is 0.88 eV above one group's measured value. This design may miss by another amount.", "quench_ps": 14.1, "partly_crystallised": false, "strongest_bragg_peak_of_the_cations": 0.231, "barriers_ev": {"electrons": 0.044, "holes": 3.223}, "r2scan_gap_at_one_k_point_ev": 2.535, "largest_force_left_ev_angstrom": 0.117, "structure_from_learned_potential": {"lattice_angstrom": [[9.228, 5.328, 0.0], [-9.228, 5.328, 0.0], [0.0, 0.0, 46.151]], "sites_fractional": [["Si", 0.9944, 0.4977, 0.5946], ["Si", 0.1639, 0.8297, 0.595], ["Si", 0.0063, 0.0037, 0.5923], ["Si", 0.1636, 0.338, 0.5928], ["Si", 0.337, 0.6706, 0.5946], ["Si", 0.3333, 0.1718, 0.5934], ["Si", 0.4968, 0.4969, 0.5939], ["Si", 0.6659, 0.829, 0.5946], ["Si", 0.5024, 0.9999, 0.5965], ["Si", 0.6639, 0.3316, 0.5928], ["Si", 0.8315, 0.6619, 0.5937], ["Si", 0.8317, 0.1667, 0.5939], ["C", 0.1659, 0.6646, 0.5811], ["C", 0.3333, 0.0008, 0.5825], ["C", 0.1688, 0.1724, 0.5794], ["C", 0.3335, 0.5025, 0.5803], ["C", 0.5028, 0.8355, 0.581], ["C", 0.4985, 0.3338, 0.5793], ["C", 0.6644, 0.6637, 0.5807], ["C", 0.8333, 0.9987, 0.5811], ["C", 0.6649, 0.1641, 0.5804], ["C", 0.8317, 0.4978, 0.5794], ["C", 0.9996, 0.832, 0.5803], ["C", 0.9959, 0.3329, 0.58], ["Si", 0.1664, 0.6662, 0.5398], ["Si", 0.3336, 0.0001, 0.5402], ["Si", 0.1674, 0.168, 0.5388], ["Si", 0.3335, 0.5007, 0.5393], ["Si", 0.5006, 0.8341, 0.5398], ["Si", 0.4996, 0.3335, 0.5389], ["Si", 0.666, 0.666, 0.5395], ["Si", 0.8328, 0.9995, 0.5396], ["Si", 0.6661, 0.1657, 0.5395], ["Si", 0.8334, 0.4997, 0.5391], ["Si", 1.0, 0.8327, 0.5394], ["Si", 0.9989, 0.3333, 0.5392], ["C", 0.1667, 0.5, 0.5257], ["C", 0.3333, 0.8333, 0.5257], ["C", 0.1667, 1.0, 0.5257], ["C", 0.3333, 0.3333, 0.5257], ["C", 0.5, 0.6667, 0.5257], ["C", 0.5, 0.1667, 0.5257], ["C", 0.6667, 0.5, 0.5257], ["C", 0.8333, 0.8333, 0.5257], ["C", 0.6667, 1.0, 0.5257], ["C", 0.8333, 0.3333, 0.5257], ["C", 0.0, 0.6667, 0.5257], ["C", 0.0, 0.1667, 0.5257], ["Si", 0.1667, 0.5, 0.4847], ["Si", 0.3333, 0.8333, 0.4847], ["Si", 0.1667, 1.0, 0.4847], ["Si", 0.3333, 0.3333, 0.4847], ["Si", 0.5, 0.6667, 0.4847], ["Si", 0.5, 0.1667, 0.4847], ["Si", 0.6667, 0.5, 0.4847], ["Si", 0.8333, 0.8333, 0.4847], ["Si", 0.6667, 1.0, 0.4847], ["Si", 0.8333, 0.3333, 0.4847], ["Si", 0.0, 0.6667, 0.4847], ["Si", 0.0, 0.1667, 0.4847], ["C", 0.1667, 0.6667, 0.471], ["C", 0.3333, 0.0, 0.471], ["C", 0.1667, 0.1667, 0.471], ["C", 0.3333, 0.5, 0.471], ["C", 0.5, 0.8333, 0.471], ["C", 0.5, 0.3333, 0.471], ["C", 0.6667, 0.6667, 0.471], ["C", 0.8333, 0.0, 0.471], ["C", 0.6667, 0.1667, 0.471], ["C", 0.8333, 0.5, 0.471], ["C", 0.0, 0.8333, 0.471], ["C", 0.0, 0.3333, 0.471], ["Si", 0.1667, 0.6667, 0.4301], ["Si", 0.3333, 0.0, 0.4301], ["Si", 0.1667, 0.1667, 0.4301], ["Si", 0.3333, 0.5, 0.4301], ["Si", 0.5, 0.8333, 0.4301], ["Si", 0.5, 0.3333, 0.4301], ["Si", 0.6667, 0.6667, 0.4301], ["Si", 0.8333, 0.0, 0.4301], ["Si", 0.6667, 0.1667, 0.4301], ["Si", 0.8333, 0.5, 0.4301], ["Si", 0.0, 0.8333, 0.4301], ["Si", 0.0, 0.3333, 0.4301], ["C", 1.0, 0.5, 0.4166], ["C", 0.1667, 0.8333, 0.4166], ["C", 0.0, 0.0, 0.4166], ["C", 0.1667, 0.3333, 0.4166], ["C", 0.3333, 0.6667, 0.4166], ["C", 0.3333, 0.1667, 0.4166], ["C", 0.5, 0.5, 0.4166], ["C", 0.6667, 0.8333, 0.4166], ["C", 0.5, 1.0, 0.4166], ["C", 0.6667, 0.3333, 0.4166], ["C", 0.8333, 0.6667, 0.4166], ["C", 0.8333, 0.1667, 0.4166], ["Si", 1.0, 0.5, 0.3756], ["Si", 0.1667, 0.8333, 0.3756], ["Si", 0.0, 0.0, 0.3756], ["Si", 0.1667, 0.3333, 0.3756], ["Si", 0.3333, 0.6667, 0.3756], ["Si", 0.3333, 0.1667, 0.3756], ["Si", 0.5, 0.5, 0.3756], ["Si", 0.6667, 0.8333, 0.3756], ["Si", 0.5, 1.0, 0.3756], ["Si", 0.6667, 0.3333, 0.3756], ["Si", 0.8333, 0.6667, 0.3756], ["Si", 0.8333, 0.1667, 0.3756], ["C", 0.1667, 0.6667, 0.3619], ["C", 0.3333, 0.0, 0.3619], ["C", 0.1667, 0.1667, 0.3619], ["C", 0.3333, 0.5, 0.3619], ["C", 0.5, 0.8333, 0.3619], ["C", 0.5, 0.3333, 0.3619], ["C", 0.6667, 0.6667, 0.3619], ["C", 0.8333, 0.0, 0.3619], ["C", 0.6667, 0.1667, 0.3619], ["C", 0.8333, 0.5, 0.3619], ["C", 0.0, 0.8333, 0.3619], ["C", 0.0, 0.3333, 0.3619], ["H", 0.1667, 0.6667, 0.3387], ["H", 0.3333, 0.0, 0.3387], ["H", 0.1667, 0.1667, 0.3387], ["H", 0.3333, 0.5, 0.3387], ["H", 0.5, 0.8333, 0.3387], ["H", 0.5, 0.3333, 0.3387], ["H", 0.6667, 0.6667, 0.3387], ["H", 0.8333, 0.0, 0.3387], ["H", 0.6667, 0.1667, 0.3387], ["H", 0.8333, 0.5, 0.3387], ["H", 0.0, 0.8333, 0.3387], ["H", 0.0, 0.3333, 0.3387], ["Si", 0.0005, 0.5017, 0.9971], ["Si", 0.171, 0.8351, 0.0009], ["Si", 0.0023, 0.0036, 0.9985], ["Si", 0.1694, 0.3404, 0.0004], ["Si", 0.3347, 0.6726, 0.0019], ["Si", 0.3331, 0.1677, 0.0009], ["Si", 0.496, 0.5012, 0.0019], ["Si", 0.6688, 0.8345, 0.9995], ["Si", 0.5022, 0.0019, 0.0011], ["Si", 0.669, 0.3396, 0.9991], ["Si", 0.8384, 0.6725, 0.9988], ["Si", 0.8363, 0.1702, 0.0003], ["C", 0.1651, 0.6669, 0.0138], ["C", 0.3357, 0.0018, 0.0142], ["C", 0.1679, 0.1717, 0.0133], ["C", 0.3326, 0.5049, 0.0148], ["C", 0.5037, 0.8368, 0.0144], ["C", 0.5008, 0.3354, 0.0136], ["C", 0.6678, 0.6676, 0.013], ["C", 0.8343, 0.0015, 0.0133], ["C", 0.6676, 0.1705, 0.0128], ["C", 0.8361, 0.5037, 0.0125], ["C", 0.005, 0.8376, 0.0132], ["C", 0.0017, 0.3372, 0.0131], ["Si", 0.1654, 0.6661, 0.0546], ["Si", 0.3335, 0.0, 0.055], ["Si", 0.1663, 0.1674, 0.0543], ["Si", 0.3328, 0.5007, 0.0553], ["Si", 0.5011, 0.8341, 0.0549], ["Si", 0.5005, 0.3337, 0.0546], ["Si", 0.6673, 0.6671, 0.0543], ["Si", 0.8336, 0.0001, 0.0542], ["Si", 0.6668, 0.1674, 0.0543], ["Si", 0.8342, 0.5008, 0.0538], ["Si", 0.0009, 0.8339, 0.0542], ["Si", 0.0004, 0.3343, 0.0542], ["C", 0.1667, 0.5, 0.0681], ["C", 0.3333, 0.8333, 0.0681], ["C", 0.1667, 1.0, 0.0681], ["C", 0.3333, 0.3333, 0.0681], ["C", 0.5, 0.6667, 0.0681], ["C", 0.5, 0.1667, 0.0681], ["C", 0.6667, 0.5, 0.0681], ["C", 0.8333, 0.8333, 0.0681], ["C", 0.6667, 1.0, 0.0681], ["C", 0.8333, 0.3333, 0.0681], ["C", 0.0, 0.6667, 0.0681], ["C", 0.0, 0.1667, 0.0681], ["Si", 0.1667, 0.5, 0.1091], ["Si", 0.3333, 0.8333, 0.1091], ["Si", 0.1667, 1.0, 0.1091], ["Si", 0.3333, 0.3333, 0.1091], ["Si", 0.5, 0.6667, 0.1091], ["Si", 0.5, 0.1667, 0.1091], ["Si", 0.6667, 0.5, 0.1091], ["Si", 0.8333, 0.8333, 0.1091], ["Si", 0.6667, 1.0, 0.1091], ["Si", 0.8333, 0.3333, 0.1091], ["Si", 0.0, 0.6667, 0.1091], ["Si", 0.0, 0.1667, 0.1091], ["C", 0.1667, 0.6667, 0.1228], ["C", 0.3333, 0.0, 0.1228], ["C", 0.1667, 0.1667, 0.1228], ["C", 0.3333, 0.5, 0.1228], ["C", 0.5, 0.8333, 0.1228], ["C", 0.5, 0.3333, 0.1228], ["C", 0.6667, 0.6667, 0.1228], ["C", 0.8333, 0.0, 0.1228], ["C", 0.6667, 0.1667, 0.1228], ["C", 0.8333, 0.5, 0.1228], ["C", 0.0, 0.8333, 0.1228], ["C", 0.0, 0.3333, 0.1228], ["Si", 0.1667, 0.6667, 0.1637], ["Si", 0.3333, 0.0, 0.1637], ["Si", 0.1667, 0.1667, 0.1637], ["Si", 0.3333, 0.5, 0.1637], ["Si", 0.5, 0.8333, 0.1637], ["Si", 0.5, 0.3333, 0.1637], ["Si", 0.6667, 0.6667, 0.1637], ["Si", 0.8333, 0.0, 0.1637], ["Si", 0.6667, 0.1667, 0.1637], ["Si", 0.8333, 0.5, 0.1637], ["Si", 0.0, 0.8333, 0.1637], ["Si", 0.0, 0.3333, 0.1637], ["C", 1.0, 0.5, 0.1772], ["C", 0.1667, 0.8333, 0.1772], ["C", 0.0, 0.0, 0.1772], ["C", 0.1667, 0.3333, 0.1772], ["C", 0.3333, 0.6667, 0.1772], ["C", 0.3333, 0.1667, 0.1772], ["C", 0.5, 0.5, 0.1772], ["C", 0.6667, 0.8333, 0.1772], ["C", 0.5, 1.0, 0.1772], ["C", 0.6667, 0.3333, 0.1772], ["C", 0.8333, 0.6667, 0.1772], ["C", 0.8333, 0.1667, 0.1772], ["Si", 1.0, 0.5, 0.2182], ["Si", 0.1667, 0.8333, 0.2182], ["Si", 0.0, 0.0, 0.2182], ["Si", 0.1667, 0.3333, 0.2182], ["Si", 0.3333, 0.6667, 0.2182], ["Si", 0.3333, 0.1667, 0.2182], ["Si", 0.5, 0.5, 0.2182], ["Si", 0.6667, 0.8333, 0.2182], ["Si", 0.5, 1.0, 0.2182], ["Si", 0.6667, 0.3333, 0.2182], ["Si", 0.8333, 0.6667, 0.2182], ["Si", 0.8333, 0.1667, 0.2182], ["C", 0.1667, 0.6667, 0.2319], ["C", 0.3333, 0.0, 0.2319], ["C", 0.1667, 0.1667, 0.2319], ["C", 0.3333, 0.5, 0.2319], ["C", 0.5, 0.8333, 0.2319], ["C", 0.5, 0.3333, 0.2319], ["C", 0.6667, 0.6667, 0.2319], ["C", 0.8333, 0.0, 0.2319], ["C", 0.6667, 0.1667, 0.2319], ["C", 0.8333, 0.5, 0.2319], ["C", 0.0, 0.8333, 0.2319], ["C", 0.0, 0.3333, 0.2319], ["H", 0.1667, 0.6667, 0.2551], ["H", 0.3333, 0.0, 0.2551], ["H", 0.1667, 0.1667, 0.2551], ["H", 0.3333, 0.5, 0.2551], ["H", 0.5, 0.8333, 0.2551], ["H", 0.5, 0.3333, 0.2551], ["H", 0.6667, 0.6667, 0.2551], ["H", 0.8333, 0.0, 0.2551], ["H", 0.6667, 0.1667, 0.2551], ["H", 0.8333, 0.5, 0.2551], ["H", 0.0, 0.8333, 0.2551], ["H", 0.0, 0.3333, 0.2551], ["O", 0.9861, 0.4956, 0.6303], ["O", 0.7443, 0.794, 0.7152], ["O", 0.0472, 0.273, 0.781], ["O", 0.2238, 0.7772, 0.7816], ["O", 0.2984, 0.2999, 0.9236], ["Si", 0.4007, 0.3361, 0.6507], ["O", 0.1118, 0.9529, 0.7169], ["O", 0.6668, 0.8189, 0.631], ["O", 0.1888, 0.5272, 0.6766], ["O", 0.6248, 0.9111, 0.9038], ["O", 0.4882, 0.9803, 0.9646], ["Si", 0.9322, 0.1028, 0.7744], ["O", 0.1558, 0.8163, 0.6304], ["O", 0.9697, 0.9992, 0.7946], ["Si", 0.8069, 0.9766, 0.8884], ["O", 0.5309, 0.2875, 0.7713], ["Zn", 0.7654, 0.7072, 0.6604], ["Si", 0.8888, 0.4052, 0.8251], ["Zn", 0.9681, 0.2704, 0.8719], ["O", 0.0605, 0.4155, 0.9028], ["Si", 0.1525, 0.3728, 0.6623], ["O", 0.5096, 0.326, 0.6732], ["O", 0.5332, 0.6325, 0.8348], ["O", 0.9866, 0.7186, 0.9099], ["O", 0.7447, 0.3933, 0.8085], ["O", 0.6711, 0.3473, 0.9639], ["O", 0.7249, 0.8999, 0.8549], ["O", 0.7583, 0.0222, 0.678], ["Si", 0.3995, 0.4709, 0.8279], ["Zn", 0.2267, 0.609, 0.7904], ["O", 0.6653, 0.8305, 0.9638], ["O", 0.4927, 0.2171, 0.9214], ["Zn", 0.1257, 0.9497, 0.655], ["Si", 0.3439, 0.8354, 0.951], ["O", 0.5521, 0.8559, 0.8099], ["Zn", 0.5814, 0.4673, 0.7031], ["Zn", 0.8936, 0.9949, 0.7051], ["O", 0.3645, 0.568, 0.9214], ["O", 0.3161, 0.8979, 0.7284], ["Si", 0.5787, 0.7357, 0.7224], ["O", 0.7777, 0.5711, 0.6879], ["O", 0.3339, 0.1928, 0.6294], ["O", 0.3128, 0.0126, 0.6756], ["Zn", 0.0459, 0.9401, 0.758], ["Zn", 0.5123, 0.8324, 0.6558], ["O", 0.8492, 0.6907, 0.9639], ["O", 0.2842, 0.2868, 0.7598], ["O", 0.5056, 0.1532, 0.8226], ["O", 0.1978, 0.8373, 0.9641], ["Zn", 0.9382, 0.9663, 0.834], ["Zn", 0.9879, 0.641, 0.7792], ["Si", 0.6336, 0.3715, 0.9309], ["Si", 0.3733, 0.2034, 0.7565], ["Si", 0.4703, 0.1567, 0.8573], ["O", 0.3178, 0.1412, 0.8611], ["Zn", 0.9906, 0.5443, 0.9219], ["O", 0.6113, 0.5037, 0.9238], ["O", 0.8373, 0.1759, 0.9652], ["O", 0.6524, 0.3245, 0.6273], ["Si", 0.6002, 0.9275, 0.7778], ["O", 0.9657, 0.0698, 0.7423], ["O", 0.3477, 0.6858, 0.6299], ["Si", 0.8971, 0.752, 0.8854], ["O", 0.3367, 0.6952, 0.9665], ["O", 0.8922, 0.4765, 0.8571], ["O", 0.2814, 0.4127, 0.8528], ["Si", 0.2115, 0.3787, 0.77], ["O", 0.007, 0.0043, 0.964], ["O", 0.5129, 0.9982, 0.6324], ["O", 0.4924, 0.5563, 0.7239], ["O", 0.0285, 0.0216, 0.6271], ["Si", 0.4767, 0.895, 0.89], ["Si", 0.7525, 0.4497, 0.8758], ["Si", 0.8278, 0.1864, 0.6653], ["O", 0.1999, 0.0206, 0.9175], ["O", 0.7745, 0.4024, 0.9093], ["Zn", 0.1403, 0.045, 0.8787], ["O", 0.3875, 0.1722, 0.7231], ["Zn", 0.7106, 0.0083, 0.9424], ["O", 0.0038, 0.4944, 0.962], ["O", 0.8294, 0.8436, 0.9034], ["O", 0.5667, 0.8025, 0.754], ["Zn", 0.6874, 0.6861, 0.9411], ["O", 0.4678, 0.4954, 0.967], ["O", 0.3322, 0.159, 0.9662], ["O", 0.28, 0.3396, 0.6724], ["O", 0.759, 0.6041, 0.8739], ["O", 0.4803, 0.3852, 0.8174], ["O", 0.8347, 0.163, 0.6297], ["Zn", 0.8541, 0.9709, 0.6466], ["O", 0.021, 0.5254, 0.8046], ["Zn", 0.1658, 0.6518, 0.6472], ["O", 0.4368, 0.7773, 0.8636], ["Zn", 0.993, 0.2924, 0.9379], ["O", 0.8975, 0.2651, 0.8337], ["Si", 0.328, 0.9192, 0.7633], ["O", 0.2166, 0.5034, 0.7495], ["O", 0.6006, 0.3205, 0.8656], ["Si", 0.5635, 0.7932, 0.8409], ["Zn", 0.2631, 0.4863, 0.8876], ["O", 0.4992, 0.0402, 0.8749], ["O", 0.9367, 0.882, 0.675], ["O", 0.3569, 0.8398, 0.9162], ["O", 0.9972, 0.2554, 0.6758], ["Si", 0.2785, 0.0069, 0.7094], ["Si", 0.5689, 0.3066, 0.8058], ["O", 0.3086, 0.4822, 0.7984], ["Zn", 0.0335, 0.8666, 0.9418], ["O", 0.4828, 0.7598, 0.6971], ["Si", 0.3268, 0.1672, 0.9311], ["O", 0.9964, 0.8524, 0.8592], ["O", 0.8562, 0.1183, 0.9101], ["Zn", 0.9038, 0.7389, 0.7132], ["O", 0.7648, 0.0609, 0.7786], ["O", 0.2752, 0.0397, 0.7714], ["O", 0.1571, 0.3555, 0.6278], ["O", 0.1846, 0.3658, 0.9642], ["O", 0.7441, 0.2673, 0.6749], ["O", 0.9721, 0.0802, 0.8695], ["Si", 0.3372, 0.4422, 0.9431], ["O", 0.8258, 0.6429, 0.6285], ["Zn", 0.8036, 0.4608, 0.6539], ["Zn", 0.3051, 0.5693, 0.7113], ["Zn", 0.5333, 0.161, 0.6575], ["O", 0.4802, 0.4802, 0.6299], ["O", 0.9312, 0.7313, 0.7546], ["O", 0.4971, 0.9942, 0.7712]]}, "structure_after_r2scan": {"lattice_angstrom": [[9.228, 5.328, 0.0], [-9.228, 5.328, 0.0], [0.0, 0.0, 46.151]], "sites_fractional": [["Si", 0.9963, 0.4982, 0.5943], ["Si", 0.1626, 0.8287, 0.5942], ["Si", 0.0055, 0.0035, 0.5916], ["Si", 0.1645, 0.3374, 0.5926], ["Si", 0.337, 0.6698, 0.594], ["Si", 0.3326, 0.1696, 0.5931], ["Si", 0.4969, 0.4957, 0.594], ["Si", 0.6653, 0.8305, 0.5938], ["Si", 0.5013, 0.999, 0.5961], ["Si", 0.6652, 0.3319, 0.5927], ["Si", 0.8305, 0.6627, 0.5947], ["Si", 0.8326, 0.1657, 0.594], ["C", 0.1663, 0.6643, 0.5807], ["C", 0.3325, 0.9998, 0.5822], ["C", 0.1694, 0.1722, 0.5792], ["C", 0.3341, 0.5017, 0.5803], ["C", 0.5016, 0.8352, 0.5804], ["C", 0.4989, 0.3324, 0.5795], ["C", 0.6642, 0.6635, 0.581], ["C", 0.8333, 0.9991, 0.5805], ["C", 0.6657, 0.1642, 0.5806], ["C", 0.8324, 0.4992, 0.5799], ["C", 0.998, 0.8312, 0.5802], ["C", 0.9965, 0.3324, 0.5801], ["Si", 0.1664, 0.6659, 0.5396], ["Si", 0.3335, 1.0, 0.54], ["Si", 0.1677, 0.1682, 0.5387], ["Si", 0.3337, 0.5005, 0.5393], ["Si", 0.5004, 0.834, 0.5395], ["Si", 0.4995, 0.3332, 0.539], ["Si", 0.666, 0.6657, 0.5397], ["Si", 0.8328, 0.9997, 0.5394], ["Si", 0.6663, 0.1656, 0.5396], ["Si", 0.8335, 0.5001, 0.5393], ["Si", 0.9992, 0.8321, 0.5394], ["Si", 0.9989, 0.3331, 0.5392], ["C", 0.1667, 0.5, 0.5257], ["C", 0.3333, 0.8333, 0.5257], ["C", 0.1667, 1.0, 0.5257], ["C", 0.3333, 0.3333, 0.5257], ["C", 0.5, 0.6667, 0.5257], ["C", 0.5, 0.1667, 0.5257], ["C", 0.6667, 0.5, 0.5257], ["C", 0.8333, 0.8333, 0.5257], ["C", 0.6667, 1.0, 0.5257], ["C", 0.8333, 0.3333, 0.5257], ["C", 0.0, 0.6667, 0.5257], ["C", 0.0, 0.1667, 0.5257], ["Si", 0.1667, 0.5, 0.4847], ["Si", 0.3333, 0.8333, 0.4847], ["Si", 0.1667, 1.0, 0.4847], ["Si", 0.3333, 0.3333, 0.4847], ["Si", 0.5, 0.6667, 0.4847], ["Si", 0.5, 0.1667, 0.4847], ["Si", 0.6667, 0.5, 0.4847], ["Si", 0.8333, 0.8333, 0.4847], ["Si", 0.6667, 1.0, 0.4847], ["Si", 0.8333, 0.3333, 0.4847], ["Si", 0.0, 0.6667, 0.4847], ["Si", 0.0, 0.1667, 0.4847], ["C", 0.1667, 0.6667, 0.471], ["C", 0.3333, 0.0, 0.471], ["C", 0.1667, 0.1667, 0.471], ["C", 0.3333, 0.5, 0.471], ["C", 0.5, 0.8333, 0.471], ["C", 0.5, 0.3333, 0.471], ["C", 0.6667, 0.6667, 0.471], ["C", 0.8333, 0.0, 0.471], ["C", 0.6667, 0.1667, 0.471], ["C", 0.8333, 0.5, 0.471], ["C", 0.0, 0.8333, 0.471], ["C", 0.0, 0.3333, 0.471], ["Si", 0.1667, 0.6667, 0.4301], ["Si", 0.3333, 0.0, 0.4301], ["Si", 0.1667, 0.1667, 0.4301], ["Si", 0.3333, 0.5, 0.4301], ["Si", 0.5, 0.8333, 0.4301], ["Si", 0.5, 0.3333, 0.4301], ["Si", 0.6667, 0.6667, 0.4301], ["Si", 0.8333, 0.0, 0.4301], ["Si", 0.6667, 0.1667, 0.4301], ["Si", 0.8333, 0.5, 0.4301], ["Si", 0.0, 0.8333, 0.4301], ["Si", 0.0, 0.3333, 0.4301], ["C", 1.0, 0.5, 0.4166], ["C", 0.1667, 0.8333, 0.4166], ["C", 0.0, 0.0, 0.4166], ["C", 0.1667, 0.3333, 0.4166], ["C", 0.3333, 0.6667, 0.4166], ["C", 0.3333, 0.1667, 0.4166], ["C", 0.5, 0.5, 0.4166], ["C", 0.6667, 0.8333, 0.4166], ["C", 0.5, 1.0, 0.4166], ["C", 0.6667, 0.3333, 0.4166], ["C", 0.8333, 0.6667, 0.4166], ["C", 0.8333, 0.1667, 0.4166], ["Si", 1.0, 0.5, 0.3756], ["Si", 0.1667, 0.8333, 0.3756], ["Si", 0.0, 0.0, 0.3756], ["Si", 0.1667, 0.3333, 0.3756], ["Si", 0.3333, 0.6667, 0.3756], ["Si", 0.3333, 0.1667, 0.3756], ["Si", 0.5, 0.5, 0.3756], ["Si", 0.6667, 0.8333, 0.3756], ["Si", 0.5, 1.0, 0.3756], ["Si", 0.6667, 0.3333, 0.3756], ["Si", 0.8333, 0.6667, 0.3756], ["Si", 0.8333, 0.1667, 0.3756], ["C", 0.1667, 0.6667, 0.3619], ["C", 0.3333, 0.0, 0.3619], ["C", 0.1667, 0.1667, 0.3619], ["C", 0.3333, 0.5, 0.3619], ["C", 0.5, 0.8333, 0.3619], ["C", 0.5, 0.3333, 0.3619], ["C", 0.6667, 0.6667, 0.3619], ["C", 0.8333, 0.0, 0.3619], ["C", 0.6667, 0.1667, 0.3619], ["C", 0.8333, 0.5, 0.3619], ["C", 0.0, 0.8333, 0.3619], ["C", 0.0, 0.3333, 0.3619], ["H", 0.1667, 0.6667, 0.3387], ["H", 0.3333, 0.0, 0.3387], ["H", 0.1667, 0.1667, 0.3387], ["H", 0.3333, 0.5, 0.3387], ["H", 0.5, 0.8333, 0.3387], ["H", 0.5, 0.3333, 0.3387], ["H", 0.6667, 0.6667, 0.3387], ["H", 0.8333, 0.0, 0.3387], ["H", 0.6667, 0.1667, 0.3387], ["H", 0.8333, 0.5, 0.3387], ["H", 0.0, 0.8333, 0.3387], ["H", 0.0, 0.3333, 0.3387], ["Si", 0.9995, 0.4984, 0.9974], ["Si", 0.1704, 0.8326, 0.0009], ["Si", 0.0008, 0.001, 0.9984], ["Si", 0.1683, 0.337, 0.0008], ["Si", 0.3336, 0.6699, 0.0018], ["Si", 0.3318, 0.1651, 0.0011], ["Si", 0.4947, 0.4985, 0.0018], ["Si", 0.6672, 0.8312, 0.9997], ["Si", 0.5009, 0.9991, 0.0009], ["Si", 0.6672, 0.3364, 0.9993], ["Si", 0.8372, 0.6692, 0.9989], ["Si", 0.8344, 0.1671, 0.0003], ["C", 0.1644, 0.6646, 0.0137], ["C", 0.3349, 0.9998, 0.014], ["C", 0.1667, 0.1688, 0.0134], ["C", 0.3319, 0.5027, 0.0147], ["C", 0.5026, 0.8344, 0.0143], ["C", 0.4994, 0.3331, 0.0135], ["C", 0.6666, 0.6646, 0.013], ["C", 0.8332, 0.9992, 0.0132], ["C", 0.6663, 0.168, 0.0127], ["C", 0.8348, 0.5009, 0.0125], ["C", 0.0039, 0.8351, 0.0129], ["C", 0.0005, 0.334, 0.0131], ["Si", 0.1652, 0.6656, 0.0545], ["Si", 0.3335, 0.9997, 0.0549], ["Si", 0.166, 0.1668, 0.0544], ["Si", 0.3327, 0.5005, 0.0552], ["Si", 0.5009, 0.8337, 0.0549], ["Si", 0.5002, 0.3334, 0.0546], ["Si", 0.6669, 0.6663, 0.0543], ["Si", 0.8334, 0.9997, 0.0541], ["Si", 0.6663, 0.1667, 0.0543], ["Si", 0.834, 0.5003, 0.0538], ["Si", 0.0009, 0.8335, 0.0541], ["Si", 0.0001, 0.3335, 0.0542], ["C", 0.1667, 0.5, 0.0681], ["C", 0.3333, 0.8333, 0.0681], ["C", 0.1667, 1.0, 0.0681], ["C", 0.3333, 0.3333, 0.0681], ["C", 0.5, 0.6667, 0.0681], ["C", 0.5, 0.1667, 0.0681], ["C", 0.6667, 0.5, 0.0681], ["C", 0.8333, 0.8333, 0.0681], ["C", 0.6667, 1.0, 0.0681], ["C", 0.8333, 0.3333, 0.0681], ["C", 0.0, 0.6667, 0.0681], ["C", 0.0, 0.1667, 0.0681], ["Si", 0.1667, 0.5, 0.1091], ["Si", 0.3333, 0.8333, 0.1091], ["Si", 0.1667, 1.0, 0.1091], ["Si", 0.3333, 0.3333, 0.1091], ["Si", 0.5, 0.6667, 0.1091], ["Si", 0.5, 0.1667, 0.1091], ["Si", 0.6667, 0.5, 0.1091], ["Si", 0.8333, 0.8333, 0.1091], ["Si", 0.6667, 1.0, 0.1091], ["Si", 0.8333, 0.3333, 0.1091], ["Si", 0.0, 0.6667, 0.1091], ["Si", 0.0, 0.1667, 0.1091], ["C", 0.1667, 0.6667, 0.1228], ["C", 0.3333, 0.0, 0.1228], ["C", 0.1667, 0.1667, 0.1228], ["C", 0.3333, 0.5, 0.1228], ["C", 0.5, 0.8333, 0.1228], ["C", 0.5, 0.3333, 0.1228], ["C", 0.6667, 0.6667, 0.1228], ["C", 0.8333, 0.0, 0.1228], ["C", 0.6667, 0.1667, 0.1228], ["C", 0.8333, 0.5, 0.1228], ["C", 0.0, 0.8333, 0.1228], ["C", 0.0, 0.3333, 0.1228], ["Si", 0.1667, 0.6667, 0.1637], ["Si", 0.3333, 0.0, 0.1637], ["Si", 0.1667, 0.1667, 0.1637], ["Si", 0.3333, 0.5, 0.1637], ["Si", 0.5, 0.8333, 0.1637], ["Si", 0.5, 0.3333, 0.1637], ["Si", 0.6667, 0.6667, 0.1637], ["Si", 0.8333, 0.0, 0.1637], ["Si", 0.6667, 0.1667, 0.1637], ["Si", 0.8333, 0.5, 0.1637], ["Si", 0.0, 0.8333, 0.1637], ["Si", 0.0, 0.3333, 0.1637], ["C", 1.0, 0.5, 0.1772], ["C", 0.1667, 0.8333, 0.1772], ["C", 0.0, 0.0, 0.1772], ["C", 0.1667, 0.3333, 0.1772], ["C", 0.3333, 0.6667, 0.1772], ["C", 0.3333, 0.1667, 0.1772], ["C", 0.5, 0.5, 0.1772], ["C", 0.6667, 0.8333, 0.1772], ["C", 0.5, 1.0, 0.1772], ["C", 0.6667, 0.3333, 0.1772], ["C", 0.8333, 0.6667, 0.1772], ["C", 0.8333, 0.1667, 0.1772], ["Si", 1.0, 0.5, 0.2182], ["Si", 0.1667, 0.8333, 0.2182], ["Si", 0.0, 0.0, 0.2182], ["Si", 0.1667, 0.3333, 0.2182], ["Si", 0.3333, 0.6667, 0.2182], ["Si", 0.3333, 0.1667, 0.2182], ["Si", 0.5, 0.5, 0.2182], ["Si", 0.6667, 0.8333, 0.2182], ["Si", 0.5, 1.0, 0.2182], ["Si", 0.6667, 0.3333, 0.2182], ["Si", 0.8333, 0.6667, 0.2182], ["Si", 0.8333, 0.1667, 0.2182], ["C", 0.1667, 0.6667, 0.2319], ["C", 0.3333, 0.0, 0.2319], ["C", 0.1667, 0.1667, 0.2319], ["C", 0.3333, 0.5, 0.2319], ["C", 0.5, 0.8333, 0.2319], ["C", 0.5, 0.3333, 0.2319], ["C", 0.6667, 0.6667, 0.2319], ["C", 0.8333, 0.0, 0.2319], ["C", 0.6667, 0.1667, 0.2319], ["C", 0.8333, 0.5, 0.2319], ["C", 0.0, 0.8333, 0.2319], ["C", 0.0, 0.3333, 0.2319], ["H", 0.1667, 0.6667, 0.2551], ["H", 0.3333, 0.0, 0.2551], ["H", 0.1667, 0.1667, 0.2551], ["H", 0.3333, 0.5, 0.2551], ["H", 0.5, 0.8333, 0.2551], ["H", 0.5, 0.3333, 0.2551], ["H", 0.6667, 0.6667, 0.2551], ["H", 0.8333, 0.0, 0.2551], ["H", 0.6667, 0.1667, 0.2551], ["H", 0.8333, 0.5, 0.2551], ["H", 0.0, 0.8333, 0.2551], ["H", 0.0, 0.3333, 0.2551], ["O", 0.9928, 0.498, 0.6302], ["O", 0.7543, 0.7743, 0.7117], ["O", 0.049, 0.2615, 0.78], ["O", 0.213, 0.7474, 0.7845], ["O", 0.2946, 0.2942, 0.9233], ["Si", 0.4027, 0.3304, 0.6508], ["O", 0.0878, 0.8846, 0.7222], ["O", 0.6659, 0.8279, 0.6297], ["O", 0.1948, 0.5295, 0.6765], ["O", 0.6198, 0.889, 0.9041], ["O", 0.487, 0.9752, 0.9641], ["Si", 0.9327, 0.0908, 0.7746], ["O", 0.1513, 0.8143, 0.6295], ["O", 0.9647, 0.9889, 0.7964], ["Si", 0.8014, 0.9559, 0.8896], ["O", 0.5222, 0.2537, 0.7706], ["Zn", 0.8283, 0.7184, 0.6666], ["Si", 0.8768, 0.3742, 0.8259], ["Zn", 0.952, 0.2462, 0.8736], ["O", 0.0536, 0.3954, 0.9031], ["Si", 0.159, 0.3754, 0.662], ["O", 0.5059, 0.3104, 0.6737], ["O", 0.5257, 0.6082, 0.8366], ["O", 0.9867, 0.7033, 0.9101], ["O", 0.7397, 0.3687, 0.8076], ["O", 0.6663, 0.3413, 0.964], ["O", 0.7225, 0.8766, 0.856], ["O", 0.768, 0.0199, 0.679], ["Si", 0.3964, 0.4469, 0.8283], ["Zn", 0.2134, 0.5762, 0.7915], ["O", 0.6624, 0.8234, 0.9639], ["O", 0.4857, 0.2082, 0.9214], ["Zn", 0.1429, 0.9655, 0.6526], ["Si", 0.3418, 0.8298, 0.9509], ["O", 0.5703, 0.8324, 0.8088], ["Zn", 0.5952, 0.4602, 0.7014], ["Zn", 0.8971, 0.9861, 0.706], ["O", 0.3564, 0.5578, 0.9205], ["O", 0.3088, 0.8593, 0.7312], ["Si", 0.5894, 0.7233, 0.7203], ["O", 0.8, 0.5562, 0.6911], ["O", 0.3322, 0.1844, 0.6299], ["O", 0.2865, 0.9591, 0.678], ["Zn", 0.0337, 0.9123, 0.7625], ["Zn", 0.5118, 0.824, 0.6545], ["O", 0.8475, 0.6851, 0.9638], ["O", 0.2811, 0.2608, 0.7606], ["O", 0.5049, 0.1322, 0.823], ["O", 0.1972, 0.8336, 0.9639], ["Zn", 0.9279, 0.9478, 0.8354], ["Zn", 0.9787, 0.6229, 0.7862], ["Si", 0.6276, 0.3617, 0.9312], ["Si", 0.3617, 0.1691, 0.7568], ["Si", 0.4679, 0.1378, 0.8575], ["O", 0.3108, 0.1121, 0.8599], ["Zn", 0.9867, 0.5286, 0.9225], ["O", 0.6094, 0.4958, 0.9231], ["O", 0.8326, 0.1696, 0.9649], ["O", 0.6576, 0.3276, 0.6274], ["Si", 0.6063, 0.9089, 0.7771], ["O", 0.9699, 0.0479, 0.7435], ["O", 0.3473, 0.6836, 0.6294], ["Si", 0.8955, 0.7351, 0.8859], ["O", 0.3354, 0.6903, 0.9662], ["O", 0.8796, 0.4484, 0.8574], ["O", 0.276, 0.3838, 0.8529], ["Si", 0.216, 0.3609, 0.7695], ["O", 0.0034, 0.0003, 0.9637], ["O", 0.5096, 0.9961, 0.6321], ["O", 0.5021, 0.5448, 0.7223], ["O", 0.0284, 0.0229, 0.6262], ["Si", 0.4753, 0.8797, 0.89], ["Si", 0.7438, 0.4314, 0.8761], ["Si", 0.8359, 0.1817, 0.6654], ["O", 0.1936, 0.0129, 0.918], ["O", 0.7663, 0.3861, 0.9095], ["Zn", 0.1362, 0.0271, 0.8787], ["O", 0.3562, 0.1242, 0.7235], ["Zn", 0.7034, 0.9988, 0.9431], ["O", 0.0027, 0.4885, 0.9623], ["O", 0.8286, 0.8263, 0.9043], ["O", 0.5858, 0.7945, 0.7519], ["Zn", 0.6807, 0.6745, 0.9422], ["O", 0.4668, 0.4928, 0.9665], ["O", 0.3282, 0.1561, 0.9663], ["O", 0.285, 0.34, 0.6724], ["O", 0.7586, 0.589, 0.8734], ["O", 0.4783, 0.3646, 0.8162], ["O", 0.8365, 0.16, 0.6299], ["Zn", 0.8517, 0.9562, 0.6463], ["O", 0.0149, 0.4959, 0.807], ["Zn", 0.1718, 0.6596, 0.6474], ["O", 0.4367, 0.7689, 0.8622], ["Zn", 0.992, 0.2779, 0.9388], ["O", 0.8818, 0.2327, 0.8348], ["Si", 0.3202, 0.8878, 0.766], ["O", 0.2267, 0.4879, 0.749], ["O", 0.5907, 0.3057, 0.8654], ["Si", 0.5631, 0.7725, 0.8411], ["Zn", 0.2555, 0.4567, 0.8877], ["O", 0.5066, 0.0307, 0.8759], ["O", 0.9653, 0.912, 0.6752], ["O", 0.3546, 0.8309, 0.9159], ["O", 0.005, 0.2578, 0.6757], ["Si", 0.2549, 0.9541, 0.7115], ["Si", 0.5634, 0.2815, 0.805], ["O", 0.3079, 0.4608, 0.7987], ["Zn", 0.0267, 0.8563, 0.9426], ["O", 0.4924, 0.7504, 0.696], ["Si", 0.3208, 0.1601, 0.9315], ["O", 0.9926, 0.8352, 0.8594], ["O", 0.8465, 0.1004, 0.9102], ["Zn", 0.8974, 0.698, 0.7218], ["O", 0.7655, 0.0525, 0.7767], ["O", 0.2677, 0.0093, 0.7734], ["O", 0.1606, 0.3553, 0.6276], ["O", 0.1831, 0.36, 0.9643], ["O", 0.7512, 0.2627, 0.6749], ["O", 0.9667, 0.0614, 0.8709], ["Si", 0.3336, 0.4369, 0.9432], ["O", 0.8213, 0.6428, 0.6299], ["Zn", 0.816, 0.4557, 0.653], ["Zn", 0.3134, 0.5638, 0.7107], ["Zn", 0.5524, 0.1642, 0.6559], ["O", 0.4797, 0.4728, 0.6299], ["O", 0.9034, 0.7033, 0.7636], ["O", 0.489, 0.9607, 0.7735]]}, "definitions": "The barrier for holes is the channel's valence edge less the insulator's, and that for electrons is the insulator's conduction edge less the channel's. By our own rule, the glass's valence edge passes over one filled level for every 20 anions, which in oxides usually puts it 0.2 to 0.7 eV under the highest, and with nitrogen can put it further. Its conduction edge passes over up to as many empty levels that are spread over fewer than ten atoms.", "run_times": ["r²SCAN and HSE06 on the channel's crystal (8 atoms): 8 s on 16 vCPUs (Intel Xeon).", "melt, quench and vibrations of the glass with PET-MAD, 6 runs (125 atoms): 3,108 to 3,259 s each on 4 vCPUs (AMD EPYC).", "r²SCAN relaxation of the glass in the DFT code, 6 runs (125 atoms): 172 to 608 s each on 16 vCPUs (AMD EPYC, Intel Xeon).", "levels of the glass in the DFT code, once with HSE06 and twice with dielectric-dependent PBE0, 6 runs (125 atoms): 510 to 662 s each on 16 vCPUs (AMD EPYC, Intel Xeon).", "melt and quench of the insulator on the channel with PET-MAD, 10 runs (295 atoms): 763 to 2,133 s each on 16 vCPUs (AMD EPYC, Intel Xeon).", "r²SCAN relaxation of the stack in the DFT code, 10 runs (391 atoms): 216 to 434 s each on 16 vCPUs (Intel Xeon)."]}